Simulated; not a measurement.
{"formula": "TiBe12", "space_group": "I4/mmm", "property": "relaxed structure and ground state", "method": {"name": "B3LYP", "program": "dft", "in_general": "The crystal is relaxed with density functional theory in a plane-wave PAW code, using B3LYP, a hybrid functional that was fitted to molecules, with a fifth of exact exchange, with spin. DFT starts from a learned potential's guess (PET-MAD or PET-OMat) where that lies near the starting structure, and from the starting structure too where the guess goes far. A few collinear magnetic orders are tried wherever a moment survives, and the relaxation keeps the starting symmetry unless such an order lowers it. All this is at 0 K, for perfectly ordered crystals, without zero-point energy, spin–orbit coupling, a Hubbard U or long-range dispersion forces. Here r²SCAN relaxes each crystal first and searches its magnetic orders. B3LYP then relaxes it again on a coarser k-mesh, and its energy is corrected to the usual mesh by the change that r²SCAN shows between the two. In HSE06, where we tested it, that leaves an error of about 2 meV per atom in an insulator, and up to 20 in a metal. Where both functionals give a crystal no moments and a gap of over 0.15 eV, and r²SCAN shows that the coarser mesh displaces its structure, that is corrected in the same way."}, "notes": ["B3LYP began from r²SCAN's result, and ran on a coarser k-mesh. Its energy is corrected to the usual mesh by the change that r²SCAN shows between the two, which in a metal leaves it uncertain by 5 to 20 meV per atom."], "structure": {"cell": {"a": 7.313, "c": 4.125}, "sites": [["Ti", "2a", 0, 0, 0], ["Be", "8f", 0.25, 0.25, 0.25], ["Be", "8i", 0.3506, 0, 0], ["Be", "8j", 0.2824, 0.5, 0]], "relaxed_in": "B3LYP", "starting_structure": "a calculated one from the Materials Project", "before_relaxation": {"space_group": "I4/mmm", "cell": {"a": 7.325, "c": 4.164}, "sites": [["Ti", "2a", 0, 0, 0], ["Be", "8f", 0.25, 0.25, 0.25], ["Be", "8i", 0.3508, 0, 0], ["Be", "8j", 0.2829, 0.5, 0]]}}, "values": {"volume_Å3_per_atom": 8.49, "density_g_per_cm3": 2.35, "band_gap_eV": 0.0, "magnetic_order": "none"}, "notes_on_the_results": {"notes": ["Relaxed TiBe₁₂: space group I4/mmm, 13 atoms in the primitive cell, 8.49 Å³ per atom, 2.35 g/cm³", "Neighbours: Ti has 20 Be (4 at 2.56, 8 at 2.61 and 8 at 2.78 Å). Be1 has 10 Be (2 at 2.06, 4 at 2.11 and 4 at 2.22 Å) and 2 Ti at 2.78 Å [icosahedron]. Be2 has 13 Be at 2.19 to 2.58 Å and 1 Ti at 2.56 Å. Be3 has 10 Be at 2.11 to 2.34 Å and 2 Ti at 2.61 Å [distorted icosahedron].", "Formation energy: −0.150 eV per atom, from hcp Ti (space group P6_3/mmc) and hcp Be (space group P6_3/mmc).", "Magnetism: no moments. No lower state with moments came from a search in r²SCAN, or from a start with high spins in B3LYP.", "r²SCAN had relaxed the crystal to 8.56 Å³ per atom.", "Band gap (B3LYP): none, so it is a metal."]}, "run_times": {"this_calculation": ["r²SCAN single point, 8 runs (13 atoms): from 6 s (320 k-points, light settings) to 22 s (768 k-points) on 4 vCPUs, summing to 92 s.", "r²SCAN single point, 3 runs (26 atoms, spin-polarised, light settings): from 5 s (160 k-points) to 10 s (180 k-points) on 16 vCPUs (AMD EPYC), summing to 22 s.", "r²SCAN relaxation, 2 runs (13 atoms, 6 steps): 6 s (360 k-points) and 8 s (768 k-points) on 16 vCPUs (AMD EPYC).", "B3LYP single point, 3 runs (13 atoms, 6×6×6 k-mesh): from 42 s to 2.7 min (spin-polarised) on 16 vCPUs, summing to 4.5 min.", "B3LYP relaxation (13 atoms, 6×6×6 k-mesh, 4 steps): 2.2 min on 16 vCPUs (Intel Xeon).", "Together these used 2.1 vCPU-hours."]}}